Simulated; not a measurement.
{"formula": "CsHg2Br4", "space_group": "P1", "property": "orbital make-up of the electronic states", "method": {"name": "r²SCAN+rVV10, with Löwdin's projections of the states", "program": "our DFT code", "known_error": "In our tests on 61 crystals, our DFT code and VASP agreed within 0.05 eV on a centre and 1 point on a share nine times in ten, but another choice of orbitals often changes a share by 10 to 60% of itself, and typically moves a centre by 0.1 eV, or by 0.3 for an early metal's d and 0.7 for a metal's p."}, "notes": ["Our DFT code projects the states on free atoms' orbitals, made orthogonal by Löwdin's method, and our own script averages over energy, so counts and shares are approximate.", "A shell's centre is the mean energy of the middle 80% of its filled states, over all its element's atoms, and its marks are the means around their 10% and 90% points. Its count includes its share of the bonds, so a formally empty shell has one too.", "Energies are from the valence-band top, and states are counted down to −17 eV. A shell may have gaps between its marks, so its centre is a mean and needn't be a level. Weight in a distant band can pull a mark far out, and the centre too.", "The shares of the highest filled and the lowest empty state are means over any states that are degenerate with them. Those within 0.3 eV can differ, since a flatter band nearby can outweigh that state.", "The empty d shell of Cs isn't projected on, so the other atoms' shares take in part of that weight.", "These states are calculated without spin–orbit coupling, which would split Br 4p, Cs 5p and Hg 5d.", "The remaining notes are on the crystal's structure and ground state.", "The gap of a halide in r²SCAN+rVV10 is typically 25 to 35% too narrow, by our tests."], "caution": "Some of these results are doubtful; see the notes after them.", "structure": {"cell": {"a": 7.955, "b": 7.756, "c": 9.705, "alpha": 80.38, "beta": 106, "gamma": 116.54}, "sites": [["Cs", "1a", 0, 0, 0], ["Cs", "1a", 0.2002, 0.7077, 0.6281], ["Hg", "1a", 0.5202, 0.4156, 0.5148], ["Hg", "1a", 0.5763, 0.2486, 0.8918], ["Hg", "1a", 0.5796, 0.8979, 0.2879], ["Hg", "1a", 0.6763, 0.4279, 0.1236], ["Br", "1a", 0.2385, 0.1935, 0.6913], ["Br", "1a", 0.2627, 0.6181, 0.2916], ["Br", "1a", 0.3786, 0.1623, 0.3282], ["Br", "1a", 0.4888, 0.8528, 0.9746], ["Br", "1a", 0.7807, 0.2559, 0.7086], ["Br", "1a", 0.6819, 0.7271, 0.6457], ["Br", "1a", 0.8907, 0.1891, 0.3211], ["Br", "1a", 0.8269, 0.6807, 0.3155]], "relaxed_in": "r²SCAN+rVV10", "starting_structure": "a calculated one from the Alexandria database"}, "values": {"filled_shells": {"Cs 5p": {"electrons_per_atom": 6.0, "centre_eV": -7.19, "lower_mark_eV": -7.4, "upper_mark_eV": -6.9}, "Hg 5d": {"electrons_per_atom": 10.0, "centre_eV": -5.69, "lower_mark_eV": -6.5, "upper_mark_eV": -4.5}, "Br 4p": {"electrons_per_atom": 5.6, "centre_eV": -1.57, "lower_mark_eV": -4.0, "upper_mark_eV": -0.6}}, "shares_within_0.3_eV_of_the_valence_band_top_percent": {"Br 4p": 66, "Hg 5d": 3, "the rest": 30}, "shares_within_0.3_eV_of_the_conduction_band_bottom_percent": {"Br 4p": 36, "Hg 5d": 2, "the rest": 61}, "shares_of_the_highest_filled_state_percent": {"Br 4p": 63, "Hg 5d": 3, "the rest": 34}, "shares_of_the_lowest_empty_state_percent": {"Br 4p": 33, "Hg 5d": 2, "the rest": 64}}, "ground_state": {"method": "r²SCAN+rVV10", "program": "our DFT code", "energy_above_hull_meV_per_atom": 54, "magnetic_order": "none"}, "notes_on_the_results": {"notes": ["The highest energy at which Cs 5p holds most of the states is −6.95 eV, and the next band begins 0.05 eV above that.", "The rest of the states lies in shells that aren't named, such as most elements' outer s, or in no orbital, as between the atoms. At the conduction-band bottom it is so large that the named shells are a poor description. Most metals' empty p shells aren't projected on, so their neighbours' counts and shares take in part of that weight.", "The remaining notes are on the crystal's structure and ground state.", "The crystal's relaxation moved far from the starting structure."]}, "run_times": {"this_property": ["Our DFT code, r²SCAN+rVV10 single point with density of states (14 atoms, 48 k-points, 384-point k-mesh for the density of states): 1.7 min on 16 vCPUs (AMD EPYC)."]}}